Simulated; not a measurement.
{"series": "Quadrupole couplings: oxygen vacancies in amorphous In–Ga–Zn oxide (In:Ga:Zn = 1:1:2)", "what_changes": "the site", "about": "These values are gathered from the members' own records, and the series may have further members that aren't given here. A pair of members is compared in the methods that have both. The methods disagree on it if two put it in opposite orders, each by more than any stated margin, and it's otherwise too close to tell if one is within that margin. Signs are counted likewise. A percentage is null where the mean size is within the margin. Agreement between methods doesn't show that they're right.", "quantities": [{"quantity": "the size of ¹¹⁵In's C_Q at a metal with a share of the trapped electrons at charge 0, in MHz", "methods_and_checks": ["Plane-wave PAW DFT in VASP 6.6.1, with the potentials In_d, Ga_d_GW, Zn, O and H, at 450 eV, in a periodic amorphous cell of about 72 metal atoms, made self-consistent at the one k-point (¼, ¼, ¼). Each run begins with a rough one in PBEsol, which in a charged cell gives a BRMIX warning, as it starts from neutral atoms. Every run is a single point at a structure that r²SCAN relaxed in our DFT code, in a cell that a learned potential had quenched. A defect's structure is a minimum from a search about one site. It needn't be the lowest there, nor its charge the stable one. The cell has one defect for about 100 O, and a uniform background cancels any charge. Its O are matched to the perfect film's by the least movement, which also names any vacant site, and a distance from the defect is from the nearest of that site and its H. r²SCAN and LAK are meta-GGAs, and HSE06 is a screened hybrid. A quadrupole coupling, as NMR sees it, is C_Q = eQV_zz/h, where V_zz is the largest principal value in size of the electric field gradient at the nucleus, with the atoms at rest and no spin. η is that tensor's asymmetry, from 0 to 1, and near 1 the sign of C_Q means little. Phys. 116, 1328, 2018), the last good to 8%. The cores are frozen, so their polarisation is left out. The atoms described are any H, any hydroxyl's O, the nearest metal to any H on metal and, where electrons are trapped, the nearby metal or pair of metals whose spheres gain most s electrons in r²SCAN. Beside an H, those must also match the metals that hold the electrons in our DFT code. If that leaves no O or no metal, the most changed one is added, which is that within 4 Å whose 1s level the defect moves most, up or down. In, Ga and Zn count as bonded to O within 2.65, 2.35 and 2.5 Å, and to H within 2.45, 2.2 and 2.25, and H to O within 1.3. Against PySCF's r²SCAN with all electrons in 11 small molecules, the gradients at In, Ga and Zn were on average 10 to 12% too small with the usual potentials, and 2 to 4% with semicore ones, which free the next s and p shells. With either they were about 4% too small at O, and 3% too large at H. In four cells of amorphous InGaZnO₄, semicore potentials raised In's by 10%, Ga's by 9% and Zn's by 4%. No value here is corrected for that. In five defects' cells with the usual potentials, a cutoff of 600 eV or four k-points moved an element's in r²SCAN by under 1% on average. No larger cell was tried, and no second code has repeated a film. Against seven measured couplings of Zn, Ga and O in crystalline oxides and hydroxides, r²SCAN's median miss was 20%, which misses our bar of 15%, LAK's 20% and HSE06's 18%. r²SCAN's were 20 to 26% too small at three Ga, 43% at the one Zn, and up to 17% too large at three O. With semicore potentials, which we tried afterwards, its median miss was 18%. We found none at In or H, or in a film."], "members": [{"member": "cell 1, site 73, In 11 (4 O)", "r²SCAN": 349.0, "LAK": 363.0, "HSE06": 370.0}, {"member": "cell 2, site 126, In 3 (4 O)", "r²SCAN": 313.0, "LAK": 324.0, "HSE06": 335.0}, {"note": "Its form relaxes to another structure in HSE06.", "r²SCAN": 198.0, "LAK": 204.0, "HSE06": 211.0}, {"note": "Its form is shallow in r²SCAN, and may ionise in a larger cell. Its form leaves a lasting rearrangement of the film.", "r²SCAN": 222.0, "LAK": 238.0, "HSE06": 242.0}, {"member": "cell 4, site 107, In 11 (3 O)", "r²SCAN": 279.0, "LAK": 284.0, "HSE06": 297.0}, {"member": "cell 4, site 136, In 9 (3 O)", "r²SCAN": 398.0, "LAK": 406.0, "HSE06": 424.0}, {"member": "cell 5, site 118, In 0 (4 O)", "HSE06": 355.0}, {"member": "cell 5, site 79, In 15 (5 O)", "note": "Its form leaves a lasting rearrangement of the film.", "r²SCAN": 91.0, "LAK": 97.0, "HSE06": 100.0}, {"member": "cell 5, site 81, In 10 (4 O)", "r²SCAN": 180.0, "LAK": 191.0, "HSE06": 198.0}, {"member": "cell 6, site 116, In 6 (4 O)", "r²SCAN": 344.0, "LAK": 347.0, "HSE06": 359.0}, {"member": "cell 7, site 89, In 17 (4 O)", "r²SCAN": 233.0, "HSE06": 248.0}, {"r²SCAN": 183.0, "LAK": 191.0, "HSE06": 194.0}]}, {"quantity": "the size of ¹¹⁵In's C_Q at the most changed metal within 4 Å at charge +2, in MHz", "methods_and_checks": ["Plane-wave PAW DFT in VASP 6.6.1, with the potentials In_d, Ga_d_GW, Zn, O and H, at 450 eV, in a periodic amorphous cell of about 72 metal atoms, made self-consistent at the one k-point (¼, ¼, ¼). Each run begins with a rough one in PBEsol, which in a charged cell gives a BRMIX warning, as it starts from neutral atoms. Every run is a single point at a structure that r²SCAN relaxed in our DFT code, in a cell that a learned potential had quenched. A defect's structure is a minimum from a search about one site. It needn't be the lowest there, nor its charge the stable one. The cell has one defect for about 100 O, and a uniform background cancels any charge. Its O are matched to the perfect film's by the least movement, which also names any vacant site, and a distance from the defect is from the nearest of that site and its H. r²SCAN and LAK are meta-GGAs, and HSE06 is a screened hybrid. A quadrupole coupling, as NMR sees it, is C_Q = eQV_zz/h, where V_zz is the largest principal value in size of the electric field gradient at the nucleus, with the atoms at rest and no spin. η is that tensor's asymmetry, from 0 to 1, and near 1 the sign of C_Q means little. Phys. 116, 1328, 2018), the last good to 8%. The cores are frozen, so their polarisation is left out. The atoms described are any H, any hydroxyl's O, the nearest metal to any H on metal and, where electrons are trapped, the nearby metal or pair of metals whose spheres gain most s electrons in r²SCAN. Beside an H, those must also match the metals that hold the electrons in our DFT code. If that leaves no O or no metal, the most changed one is added, which is that within 4 Å whose 1s level the defect moves most, up or down. In, Ga and Zn count as bonded to O within 2.65, 2.35 and 2.5 Å, and to H within 2.45, 2.2 and 2.25, and H to O within 1.3. Against PySCF's r²SCAN with all electrons in 11 small molecules, the gradients at In, Ga and Zn were on average 10 to 12% too small with the usual potentials, and 2 to 4% with semicore ones, which free the next s and p shells. With either they were about 4% too small at O, and 3% too large at H. In four cells of amorphous InGaZnO₄, semicore potentials raised In's by 10%, Ga's by 9% and Zn's by 4%. No value here is corrected for that. In five defects' cells with the usual potentials, a cutoff of 600 eV or four k-points moved an element's in r²SCAN by under 1% on average. No larger cell was tried, and no second code has repeated a film. Against seven measured couplings of Zn, Ga and O in crystalline oxides and hydroxides, r²SCAN's median miss was 20%, which misses our bar of 15%, LAK's 20% and HSE06's 18%. r²SCAN's were 20 to 26% too small at three Ga, 43% at the one Zn, and up to 17% too large at three O. With semicore potentials, which we tried afterwards, its median miss was 18%. We found none at In or H, or in a film."], "members": [{"note": "Its form leaves a lasting rearrangement of the film.", "r²SCAN": 263.0, "LAK": 256.0, "HSE06": 277.0}, {"note": "Its form leaves a lasting rearrangement of the film.", "r²SCAN": 380.0, "LAK": 377.0, "HSE06": 403.0}, {"member": "cell 4, site 107, In 13 (5 O)", "note": "Its form leaves a lasting rearrangement of the film.", "r²SCAN": 331.0, "LAK": 329.0, "HSE06": 350.0}, {"member": "cell 4, site 136, In 9 (5 O)", "note": "Its form leaves a lasting rearrangement of the film.", "r²SCAN": 176.0, "LAK": 174.0, "HSE06": 191.0}, {"member": "cell 4, site 83, In 10 (5 O)"}, {"member": "cell 5, site 118, In 0 (4 O)", "r²SCAN": 350.0, "LAK": 342.0, "HSE06": 372.0}, {"note": "Its form leaves a lasting rearrangement of the film.", "r²SCAN": 344.0, "LAK": 339.0, "HSE06": 364.0}]}, {"quantity": "the size of ¹⁷O's C_Q at the most changed O within 4 Å at charge +2, in MHz", "methods_and_checks": ["Plane-wave PAW DFT in VASP 6.6.1, with the potentials In_d, Ga_d_GW, Zn, O and H, at 450 eV, in a periodic amorphous cell of about 72 metal atoms, made self-consistent at the one k-point (¼, ¼, ¼). Each run begins with a rough one in PBEsol, which in a charged cell gives a BRMIX warning, as it starts from neutral atoms. Every run is a single point at a structure that r²SCAN relaxed in our DFT code, in a cell that a learned potential had quenched. A defect's structure is a minimum from a search about one site. It needn't be the lowest there, nor its charge the stable one. The cell has one defect for about 100 O, and a uniform background cancels any charge. Its O are matched to the perfect film's by the least movement, which also names any vacant site, and a distance from the defect is from the nearest of that site and its H. r²SCAN and LAK are meta-GGAs, and HSE06 is a screened hybrid. A quadrupole coupling, as NMR sees it, is C_Q = eQV_zz/h, where V_zz is the largest principal value in size of the electric field gradient at the nucleus, with the atoms at rest and no spin. η is that tensor's asymmetry, from 0 to 1, and near 1 the sign of C_Q means little. Phys. 116, 1328, 2018), the last good to 8%. The cores are frozen, so their polarisation is left out. The atoms described are any H, any hydroxyl's O, the nearest metal to any H on metal and, where electrons are trapped, the nearby metal or pair of metals whose spheres gain most s electrons in r²SCAN. Beside an H, those must also match the metals that hold the electrons in our DFT code. If that leaves no O or no metal, the most changed one is added, which is that within 4 Å whose 1s level the defect moves most, up or down. In, Ga and Zn count as bonded to O within 2.65, 2.35 and 2.5 Å, and to H within 2.45, 2.2 and 2.25, and H to O within 1.3. Against PySCF's r²SCAN with all electrons in 11 small molecules, the gradients at In, Ga and Zn were on average 10 to 12% too small with the usual potentials, and 2 to 4% with semicore ones, which free the next s and p shells. With either they were about 4% too small at O, and 3% too large at H. In four cells of amorphous InGaZnO₄, semicore potentials raised In's by 10%, Ga's by 9% and Zn's by 4%. No value here is corrected for that. In five defects' cells with the usual potentials, a cutoff of 600 eV or four k-points moved an element's in r²SCAN by under 1% on average. No larger cell was tried, and no second code has repeated a film. Against seven measured couplings of Zn, Ga and O in crystalline oxides and hydroxides, r²SCAN's median miss was 20%, which misses our bar of 15%, LAK's 20% and HSE06's 18%. r²SCAN's were 20 to 26% too small at three Ga, 43% at the one Zn, and up to 17% too large at three O. With semicore potentials, which we tried afterwards, its median miss was 18%. We found none at In or H, or in a film."], "members": [{"note": "Its form leaves a lasting rearrangement of the film.", "r²SCAN": 5.18, "LAK": 4.71, "HSE06": 5.5}, {"note": "Its form leaves a lasting rearrangement of the film. Its form relaxes to another structure in HSE06.", "r²SCAN": 2.49, "LAK": 2.38, "HSE06": 2.55}, {"member": "cell 1, site 73, O 81 (InZn3)", "r²SCAN": 1.57, "HSE06": 1.66}, {"member": "cell 1, site 81, O 147 (In2Zn2)", "HSE06": 2.23}, {"note": "Its form leaves a lasting rearrangement of the film.", "r²SCAN": 4.77, "LAK": 4.43, "HSE06": 4.97}, {"note": "Its form leaves a lasting rearrangement of the film.", "HSE06": 2.31}, {"member": "cell 2, site 126, O 102 (InGaZn2)", "note": "Its form leaves a lasting rearrangement of the film.", "r²SCAN": 3.15, "LAK": 2.99, "HSE06": 3.27}, {"note": "Its form leaves a lasting rearrangement of the film.", "r²SCAN": 2.83, "LAK": 2.62, "HSE06": 3.04}, {"note": "Its form leaves a lasting rearrangement of the film. Its form lies over another that a wider search found at its site.", "r²SCAN": 3.54, "LAK": 3.45, "HSE06": 3.62}, {"r²SCAN": 3.08, "LAK": 2.94, "HSE06": 3.17}, {"note": "Its form leaves a lasting rearrangement of the film.", "r²SCAN": 3.39, "LAK": 3.21, "HSE06": 3.53}, {"note": "Its form leaves a lasting rearrangement of the film.", "r²SCAN": 1.76, "LAK": 1.71, "HSE06": 1.83}, {"member": "cell 3, site 87, O 86 (In2GaZn)", "r²SCAN": 2.68, "LAK": 2.57}, {"member": "cell 4, site 107, O 142 (GaZn3)", "note": "Its form leaves a lasting rearrangement of the film.", "r²SCAN": 2.83, "LAK": 2.73, "HSE06": 2.9}, {"member": "cell 4, site 136, O 160 (InZn2)", "note": "Its form leaves a lasting rearrangement of the film.", "r²SCAN": 2.43, "LAK": 2.2}, {"r²SCAN": 4.36, "LAK": 4.06, "HSE06": 4.48}, {"member": "cell 5, site 118, O 128 (InGaZn)", "r²SCAN": 5.85, "LAK": 5.43, "HSE06": 6.08}, {"member": "cell 5, site 159, O 87 (GaZn2)", "r²SCAN": 4.34, "LAK": 4.1, "HSE06": 4.5}, {"member": "cell 5, site 79, O 138 (In3Zn)", "r²SCAN": 3.73, "LAK": 3.45, "HSE06": 4.0}, {"member": "cell 5, site 81, O 150 (GaZn3)", "r²SCAN": 3.42, "LAK": 3.28}, {"member": "cell 6, site 116, O 154 (In2Zn)", "r²SCAN": 6.44, "LAK": 6.03, "HSE06": 6.71}, {"note": "Its form leaves a lasting rearrangement of the film.", "r²SCAN": 2.09, "LAK": 2.01, "HSE06": 2.13}, {"note": "Its form leaves a lasting rearrangement of the film.", "r²SCAN": 2.73, "LAK": 2.47, "HSE06": 2.93}, {"note": "Its form leaves a lasting rearrangement of the film.", "r²SCAN": 2.85, "HSE06": 2.98}, {"member": "cell 7, site 108, O 85 (InZn3)", "r²SCAN": 2.41, "LAK": 2.35, "HSE06": 2.38}, {"member": "cell 7, site 125, O 99 (InGaZn)", "r²SCAN": 5.37, "LAK": 4.91, "HSE06": 5.61}, {"member": "cell 7, site 139, O 78 (GaZn3)", "r²SCAN": 2.07, "LAK": 2.0, "HSE06": 2.14}, {"note": "Its form leaves a lasting rearrangement of the film. Its form lies over another that a wider search found at its site."}, {"note": "Its form lies over another that a wider search found at its site.", "r²SCAN": 3.38, "LAK": 3.18, "HSE06": 3.51}, {"note": "Its form leaves a lasting rearrangement of the film. Its form lies over another that a wider search found at its site."}, {"note": "Its form lies over another that a wider search found at its site."}, {"note": "Its form lies over another that a wider search found at its site.", "r²SCAN": 2.78, "LAK": 2.6}, {"note": "Its form leaves a lasting rearrangement of the film.", "r²SCAN": 1.95, "LAK": 1.99}, {"member": "cell 8, site 79, O 91 (InGaZn)", "note": "Its form leaves a lasting rearrangement of the film.", "r²SCAN": 4.62, "LAK": 4.27, "HSE06": 4.78}]}, {"quantity": "the size of ¹⁷O's C_Q at the most changed O within 4 Å at charge 0, in MHz", "methods_and_checks": ["Plane-wave PAW DFT in VASP 6.6.1, with the potentials In_d, Ga_d_GW, Zn, O and H, at 450 eV, in a periodic amorphous cell of about 72 metal atoms, made self-consistent at the one k-point (¼, ¼, ¼). Each run begins with a rough one in PBEsol, which in a charged cell gives a BRMIX warning, as it starts from neutral atoms. Every run is a single point at a structure that r²SCAN relaxed in our DFT code, in a cell that a learned potential had quenched. A defect's structure is a minimum from a search about one site. It needn't be the lowest there, nor its charge the stable one. The cell has one defect for about 100 O, and a uniform background cancels any charge. Its O are matched to the perfect film's by the least movement, which also names any vacant site, and a distance from the defect is from the nearest of that site and its H. r²SCAN and LAK are meta-GGAs, and HSE06 is a screened hybrid. A quadrupole coupling, as NMR sees it, is C_Q = eQV_zz/h, where V_zz is the largest principal value in size of the electric field gradient at the nucleus, with the atoms at rest and no spin. η is that tensor's asymmetry, from 0 to 1, and near 1 the sign of C_Q means little. Phys. 116, 1328, 2018), the last good to 8%. The cores are frozen, so their polarisation is left out. The atoms described are any H, any hydroxyl's O, the nearest metal to any H on metal and, where electrons are trapped, the nearby metal or pair of metals whose spheres gain most s electrons in r²SCAN. Beside an H, those must also match the metals that hold the electrons in our DFT code. If that leaves no O or no metal, the most changed one is added, which is that within 4 Å whose 1s level the defect moves most, up or down. In, Ga and Zn count as bonded to O within 2.65, 2.35 and 2.5 Å, and to H within 2.45, 2.2 and 2.25, and H to O within 1.3. Against PySCF's r²SCAN with all electrons in 11 small molecules, the gradients at In, Ga and Zn were on average 10 to 12% too small with the usual potentials, and 2 to 4% with semicore ones, which free the next s and p shells. With either they were about 4% too small at O, and 3% too large at H. In four cells of amorphous InGaZnO₄, semicore potentials raised In's by 10%, Ga's by 9% and Zn's by 4%. No value here is corrected for that. In five defects' cells with the usual potentials, a cutoff of 600 eV or four k-points moved an element's in r²SCAN by under 1% on average. No larger cell was tried, and no second code has repeated a film. Against seven measured couplings of Zn, Ga and O in crystalline oxides and hydroxides, r²SCAN's median miss was 20%, which misses our bar of 15%, LAK's 20% and HSE06's 18%. r²SCAN's were 20 to 26% too small at three Ga, 43% at the one Zn, and up to 17% too large at three O. With semicore potentials, which we tried afterwards, its median miss was 18%. We found none at In or H, or in a film."], "members": [{"r²SCAN": 2.53, "LAK": 2.37, "HSE06": 2.63}, {"member": "cell 1, site 73, O 97 (InGaZn2)", "r²SCAN": 3.84, "LAK": 3.62, "HSE06": 3.96}, {"member": "cell 1, site 81, O 116 (GaZn3)", "r²SCAN": 2.54, "LAK": 2.44, "HSE06": 2.65}, {"note": "Its form leaves a lasting rearrangement of the film."}, {"member": "cell 2, site 126, O 102 (InGaZn2)", "r²SCAN": 2.02}, {"note": "Its form relaxes to another structure in HSE06.", "r²SCAN": 0.9, "LAK": 0.88, "HSE06": 0.9}, {"note": "Its form is shallow in r²SCAN, and may ionise in a larger cell. Its form leaves a lasting rearrangement of the film.", "r²SCAN": 4.36, "LAK": 3.98, "HSE06": 4.65}, {"member": "cell 3, site 87, O 86 (In2GaZn)", "r²SCAN": 2.73, "LAK": 2.55, "HSE06": 2.85}, {"member": "cell 4, site 107, O 111 (In2Zn)", "r²SCAN": 3.1, "LAK": 2.84, "HSE06": 3.31}, {"member": "cell 4, site 136, O 105 (InGaZn)", "r²SCAN": 4.11, "HSE06": 4.31}, {"member": "cell 4, site 83, O 78 (InGaZn)", "r²SCAN": 5.65, "LAK": 5.21, "HSE06": 5.91}, {"r²SCAN": 1.69, "LAK": 1.65, "HSE06": 1.64}, {"member": "cell 5, site 118, O 145 (In2GaZn)", "r²SCAN": 3.24, "LAK": 3.13, "HSE06": 3.3}, {"r²SCAN": 2.68, "LAK": 2.48, "HSE06": 2.85}, {"member": "cell 5, site 79, O 125 (InGaZn2)", "note": "Its form leaves a lasting rearrangement of the film.", "r²SCAN": 3.47, "LAK": 3.27, "HSE06": 3.58}, {"member": "cell 5, site 81, O 91 (InGaZn2)", "r²SCAN": 2.69, "LAK": 2.64, "HSE06": 2.74}, {"member": "cell 6, site 116, O 82 (Zn4)", "r²SCAN": 1.67, "LAK": 1.6, "HSE06": 1.71}, {"note": "Its form leaves a lasting rearrangement of the film.", "r²SCAN": 1.7, "LAK": 1.67, "HSE06": 1.73}, {"member": "cell 7, site 108, O 90 (Ga2Zn)", "note": "Its form leaves a lasting rearrangement of the film.", "r²SCAN": 5.05, "LAK": 4.68, "HSE06": 5.21}, {"member": "cell 7, site 125, O 74 (Ga2Zn)", "r²SCAN": 5.44, "LAK": 5.1, "HSE06": 5.62}, {"member": "cell 7, site 139, O 78 (GaZn3)", "r²SCAN": 2.01}, {"member": "cell 7, site 89, O 151 (Ga2Zn)", "r²SCAN": 5.18, "LAK": 4.86, "HSE06": 5.35}, {"r²SCAN": 2.74, "LAK": 2.63, "HSE06": 2.77}, {"r²SCAN": 5.47, "HSE06": 5.72}, {"r²SCAN": 2.43, "LAK": 2.37, "HSE06": 2.48}, {"member": "cell 8, site 79, O 93 (Ga2Zn)", "note": "Its form leaves a lasting rearrangement of the film.", "r²SCAN": 4.27, "HSE06": 4.45}]}, {"quantity": "the size of ⁷¹Ga's C_Q at a metal with a share of the trapped electrons at charge 0, in MHz", "methods_and_checks": ["Plane-wave PAW DFT in VASP 6.6.1, with the potentials In_d, Ga_d_GW, Zn, O and H, at 450 eV, in a periodic amorphous cell of about 72 metal atoms, made self-consistent at the one k-point (¼, ¼, ¼). Each run begins with a rough one in PBEsol, which in a charged cell gives a BRMIX warning, as it starts from neutral atoms. Every run is a single point at a structure that r²SCAN relaxed in our DFT code, in a cell that a learned potential had quenched. A defect's structure is a minimum from a search about one site. It needn't be the lowest there, nor its charge the stable one. The cell has one defect for about 100 O, and a uniform background cancels any charge. Its O are matched to the perfect film's by the least movement, which also names any vacant site, and a distance from the defect is from the nearest of that site and its H. r²SCAN and LAK are meta-GGAs, and HSE06 is a screened hybrid. A quadrupole coupling, as NMR sees it, is C_Q = eQV_zz/h, where V_zz is the largest principal value in size of the electric field gradient at the nucleus, with the atoms at rest and no spin. η is that tensor's asymmetry, from 0 to 1, and near 1 the sign of C_Q means little. Phys. 116, 1328, 2018), the last good to 8%. The cores are frozen, so their polarisation is left out. The atoms described are any H, any hydroxyl's O, the nearest metal to any H on metal and, where electrons are trapped, the nearby metal or pair of metals whose spheres gain most s electrons in r²SCAN. Beside an H, those must also match the metals that hold the electrons in our DFT code. If that leaves no O or no metal, the most changed one is added, which is that within 4 Å whose 1s level the defect moves most, up or down. In, Ga and Zn count as bonded to O within 2.65, 2.35 and 2.5 Å, and to H within 2.45, 2.2 and 2.25, and H to O within 1.3. Against PySCF's r²SCAN with all electrons in 11 small molecules, the gradients at In, Ga and Zn were on average 10 to 12% too small with the usual potentials, and 2 to 4% with semicore ones, which free the next s and p shells. With either they were about 4% too small at O, and 3% too large at H. In four cells of amorphous InGaZnO₄, semicore potentials raised In's by 10%, Ga's by 9% and Zn's by 4%. No value here is corrected for that. In five defects' cells with the usual potentials, a cutoff of 600 eV or four k-points moved an element's in r²SCAN by under 1% on average. No larger cell was tried, and no second code has repeated a film. Against seven measured couplings of Zn, Ga and O in crystalline oxides and hydroxides, r²SCAN's median miss was 20%, which misses our bar of 15%, LAK's 20% and HSE06's 18%. r²SCAN's were 20 to 26% too small at three Ga, 43% at the one Zn, and up to 17% too large at three O. With semicore potentials, which we tried afterwards, its median miss was 18%. We found none at In or H, or in a film."], "members": [{"r²SCAN": 19.0, "LAK": 20.4, "HSE06": 20.0}, {"r²SCAN": 18.3, "LAK": 18.7, "HSE06": 18.9}, {"member": "cell 1, site 81, Ga 21 (3 O)", "r²SCAN": 7.0, "LAK": 7.6, "HSE06": 7.3}, {"r²SCAN": 22.1, "LAK": 23.2, "HSE06": 23.6}, {"r²SCAN": 10.2, "LAK": 9.3}, {"member": "cell 3, site 87, Ga 32 (3 O)", "r²SCAN": 15.1, "LAK": 16.4, "HSE06": 15.9}, {"member": "cell 3, site 87, Ga 34 (4 O)", "r²SCAN": 28.4, "LAK": 29.7, "HSE06": 29.5}, {"member": "cell 4, site 83, Ga 25 (3 O)", "r²SCAN": 17.8, "LAK": 19.3, "HSE06": 18.6}, {"member": "cell 4, site 83, Ga 30 (3 O)", "r²SCAN": 8.4, "LAK": 9.1, "HSE06": 8.6}, {"member": "cell 4, site 85, Ga 20 (3 O)", "r²SCAN": 20.7, "LAK": 21.5, "HSE06": 21.7}, {"member": "cell 5, site 118, Ga 22 (3 O)", "r²SCAN": 22.4, "LAK": 23.7, "HSE06": 23.3}, {"member": "cell 5, site 159, Ga 21 (3 O)", "LAK": 9.0, "HSE06": 9.8}, {"member": "cell 5, site 159, Ga 27 (3 O)", "r²SCAN": 21.8, "LAK": 22.9, "HSE06": 23.1}, {"member": "cell 5, site 79, Ga 30 (3 O)", "note": "Its form leaves a lasting rearrangement of the film.", "r²SCAN": 22.6, "LAK": 23.4, "HSE06": 23.6}, {"LAK": 11.6, "HSE06": 11.6}, {"note": "Its form leaves a lasting rearrangement of the film.", "r²SCAN": 12.2, "LAK": 12.8, "HSE06": 12.8}, {"note": "Its form leaves a lasting rearrangement of the film.", "r²SCAN": 21.7, "LAK": 22.8, "HSE06": 22.9}, {"member": "cell 7, site 108, Ga 35 (3 O)", "note": "Its form leaves a lasting rearrangement of the film.", "r²SCAN": 20.3, "LAK": 21.5, "HSE06": 21.4}, {"member": "cell 7, site 125, Ga 29 (2 O)", "r²SCAN": 53.8, "LAK": 54.3, "HSE06": 55.4}, {"member": "cell 7, site 139, Ga 34 (3 O)", "r²SCAN": 15.2, "LAK": 16.1, "HSE06": 16.0}, {"r²SCAN": 13.7, "LAK": 15.2, "HSE06": 14.2}, {"member": "cell 8, site 79, Ga 20 (3 O)", "note": "Its form leaves a lasting rearrangement of the film.", "r²SCAN": 19.4, "LAK": 20.8, "HSE06": 21.3}]}, {"quantity": "the size of ⁷¹Ga's C_Q at the most changed metal within 4 Å at charge +2, in MHz", "methods_and_checks": ["Plane-wave PAW DFT in VASP 6.6.1, with the potentials In_d, Ga_d_GW, Zn, O and H, at 450 eV, in a periodic amorphous cell of about 72 metal atoms, made self-consistent at the one k-point (¼, ¼, ¼). Each run begins with a rough one in PBEsol, which in a charged cell gives a BRMIX warning, as it starts from neutral atoms. Every run is a single point at a structure that r²SCAN relaxed in our DFT code, in a cell that a learned potential had quenched. A defect's structure is a minimum from a search about one site. It needn't be the lowest there, nor its charge the stable one. The cell has one defect for about 100 O, and a uniform background cancels any charge. Its O are matched to the perfect film's by the least movement, which also names any vacant site, and a distance from the defect is from the nearest of that site and its H. r²SCAN and LAK are meta-GGAs, and HSE06 is a screened hybrid. A quadrupole coupling, as NMR sees it, is C_Q = eQV_zz/h, where V_zz is the largest principal value in size of the electric field gradient at the nucleus, with the atoms at rest and no spin. η is that tensor's asymmetry, from 0 to 1, and near 1 the sign of C_Q means little. Phys. 116, 1328, 2018), the last good to 8%. The cores are frozen, so their polarisation is left out. The atoms described are any H, any hydroxyl's O, the nearest metal to any H on metal and, where electrons are trapped, the nearby metal or pair of metals whose spheres gain most s electrons in r²SCAN. Beside an H, those must also match the metals that hold the electrons in our DFT code. If that leaves no O or no metal, the most changed one is added, which is that within 4 Å whose 1s level the defect moves most, up or down. In, Ga and Zn count as bonded to O within 2.65, 2.35 and 2.5 Å, and to H within 2.45, 2.2 and 2.25, and H to O within 1.3. Against PySCF's r²SCAN with all electrons in 11 small molecules, the gradients at In, Ga and Zn were on average 10 to 12% too small with the usual potentials, and 2 to 4% with semicore ones, which free the next s and p shells. With either they were about 4% too small at O, and 3% too large at H. In four cells of amorphous InGaZnO₄, semicore potentials raised In's by 10%, Ga's by 9% and Zn's by 4%. No value here is corrected for that. In five defects' cells with the usual potentials, a cutoff of 600 eV or four k-points moved an element's in r²SCAN by under 1% on average. No larger cell was tried, and no second code has repeated a film. Against seven measured couplings of Zn, Ga and O in crystalline oxides and hydroxides, r²SCAN's median miss was 20%, which misses our bar of 15%, LAK's 20% and HSE06's 18%. r²SCAN's were 20 to 26% too small at three Ga, 43% at the one Zn, and up to 17% too large at three O. With semicore potentials, which we tried afterwards, its median miss was 18%. We found none at In or H, or in a film."], "members": [{"note": "Its form leaves a lasting rearrangement of the film. Its form relaxes to another structure in HSE06.", "LAK": 24.9, "HSE06": 25.5}, {"note": "Its form leaves a lasting rearrangement of the film.", "r²SCAN": 61.9, "HSE06": 64.2}, {"note": "Its form leaves a lasting rearrangement of the film.", "r²SCAN": 26.9, "LAK": 27.2, "HSE06": 28.2}, {"note": "Its form leaves a lasting rearrangement of the film.", "r²SCAN": 36.7, "LAK": 36.8, "HSE06": 38.0}, {"note": "Its form lies over another that a wider search found at its site."}, {"note": "Its form leaves a lasting rearrangement of the film.", "r²SCAN": 37.6, "LAK": 37.6, "HSE06": 39.0}]}, {"quantity": "the size of ⁶⁷Zn's C_Q at the most changed metal within 4 Å at charge +2, in MHz", "methods_and_checks": ["Plane-wave PAW DFT in VASP 6.6.1, with the potentials In_d, Ga_d_GW, Zn, O and H, at 450 eV, in a periodic amorphous cell of about 72 metal atoms, made self-consistent at the one k-point (¼, ¼, ¼). Each run begins with a rough one in PBEsol, which in a charged cell gives a BRMIX warning, as it starts from neutral atoms. Every run is a single point at a structure that r²SCAN relaxed in our DFT code, in a cell that a learned potential had quenched. A defect's structure is a minimum from a search about one site. It needn't be the lowest there, nor its charge the stable one. The cell has one defect for about 100 O, and a uniform background cancels any charge. Its O are matched to the perfect film's by the least movement, which also names any vacant site, and a distance from the defect is from the nearest of that site and its H. r²SCAN and LAK are meta-GGAs, and HSE06 is a screened hybrid. A quadrupole coupling, as NMR sees it, is C_Q = eQV_zz/h, where V_zz is the largest principal value in size of the electric field gradient at the nucleus, with the atoms at rest and no spin. η is that tensor's asymmetry, from 0 to 1, and near 1 the sign of C_Q means little. Phys. 116, 1328, 2018), the last good to 8%. The cores are frozen, so their polarisation is left out. The atoms described are any H, any hydroxyl's O, the nearest metal to any H on metal and, where electrons are trapped, the nearby metal or pair of metals whose spheres gain most s electrons in r²SCAN. Beside an H, those must also match the metals that hold the electrons in our DFT code. If that leaves no O or no metal, the most changed one is added, which is that within 4 Å whose 1s level the defect moves most, up or down. In, Ga and Zn count as bonded to O within 2.65, 2.35 and 2.5 Å, and to H within 2.45, 2.2 and 2.25, and H to O within 1.3. Against PySCF's r²SCAN with all electrons in 11 small molecules, the gradients at In, Ga and Zn were on average 10 to 12% too small with the usual potentials, and 2 to 4% with semicore ones, which free the next s and p shells. With either they were about 4% too small at O, and 3% too large at H. In four cells of amorphous InGaZnO₄, semicore potentials raised In's by 10%, Ga's by 9% and Zn's by 4%. No value here is corrected for that. In five defects' cells with the usual potentials, a cutoff of 600 eV or four k-points moved an element's in r²SCAN by under 1% on average. No larger cell was tried, and no second code has repeated a film. Against seven measured couplings of Zn, Ga and O in crystalline oxides and hydroxides, r²SCAN's median miss was 20%, which misses our bar of 15%, LAK's 20% and HSE06's 18%. r²SCAN's were 20 to 26% too small at three Ga, 43% at the one Zn, and up to 17% too large at three O. With semicore potentials, which we tried afterwards, its median miss was 18%. We found none at In or H, or in a film."], "members": [{"member": "cell 1, site 73, Zn 56 (3 O)", "r²SCAN": 45.9, "LAK": 46.6, "HSE06": 46.7}, {"member": "cell 1, site 81, Zn 62 (3 O)", "r²SCAN": 45.3, "LAK": 46.1, "HSE06": 45.9}, {"note": "Its form leaves a lasting rearrangement of the film.", "r²SCAN": 52.2, "LAK": 53.1, "HSE06": 53.2}, {"member": "cell 2, site 126, Zn 58 (3 O)", "note": "Its form leaves a lasting rearrangement of the film.", "r²SCAN": 49.6, "HSE06": 50.8}, {"note": "Its form leaves a lasting rearrangement of the film. Its form lies over another that a wider search found at its site.", "r²SCAN": 54.3, "LAK": 55.2, "HSE06": 55.1}, {"r²SCAN": 56.2, "LAK": 57.1, "HSE06": 56.9}, {"note": "Its form leaves a lasting rearrangement of the film.", "r²SCAN": 58.0, "LAK": 58.9, "HSE06": 58.4}, {"member": "cell 3, site 87, Zn 47 (4 O)", "r²SCAN": 38.4, "LAK": 39.2, "HSE06": 39.0}, {"member": "cell 4, site 85, Zn 39 (3 O)", "r²SCAN": 48.3, "LAK": 48.7}, {"member": "cell 5, site 159, Zn 63 (4 O)", "r²SCAN": 41.6, "LAK": 42.4, "HSE06": 42.0}, {"member": "cell 5, site 79, Zn 69 (3 O)", "r²SCAN": 59.4, "LAK": 60.2, "HSE06": 59.7}, {"member": "cell 5, site 81, Zn 53 (3 O)", "r²SCAN": 51.6, "LAK": 52.5, "HSE06": 52.5}, {"member": "cell 6, site 116, Zn 38 (3 O)", "r²SCAN": 54.3, "LAK": 55.2, "HSE06": 54.9}, {"note": "Its form leaves a lasting rearrangement of the film.", "r²SCAN": 15.4, "LAK": 15.7, "HSE06": 16.0}, {"member": "cell 7, site 108, Zn 52 (3 O)", "r²SCAN": 61.5, "LAK": 62.3, "HSE06": 61.9}, {"member": "cell 7, site 125, Zn 39 (3 O)", "r²SCAN": 51.5, "LAK": 52.1, "HSE06": 52.2}, {"member": "cell 7, site 139, Zn 54 (3 O)", "r²SCAN": 53.4, "LAK": 54.4, "HSE06": 53.9}, {"member": "cell 7, site 89, Zn 62 (4 O)", "note": "Its form leaves a lasting rearrangement of the film. Its form lies over another that a wider search found at its site."}, {"note": "Its form lies over another that a wider search found at its site.", "r²SCAN": 50.5, "LAK": 51.1, "HSE06": 51.1}, {"note": "Its form leaves a lasting rearrangement of the film. Its form lies over another that a wider search found at its site."}, {"note": "Its form lies over another that a wider search found at its site.", "r²SCAN": 49.5, "HSE06": 50.2}, {"member": "cell 8, site 79, Zn 68 (3 O)", "note": "Its form leaves a lasting rearrangement of the film.", "r²SCAN": 50.6, "LAK": 51.3, "HSE06": 51.5}]}, {"quantity": "the size of ⁶⁷Zn's C_Q at a metal with a share of the trapped electrons at charge 0, in MHz", "methods_and_checks": ["Plane-wave PAW DFT in VASP 6.6.1, with the potentials In_d, Ga_d_GW, Zn, O and H, at 450 eV, in a periodic amorphous cell of about 72 metal atoms, made self-consistent at the one k-point (¼, ¼, ¼). Each run begins with a rough one in PBEsol, which in a charged cell gives a BRMIX warning, as it starts from neutral atoms. Every run is a single point at a structure that r²SCAN relaxed in our DFT code, in a cell that a learned potential had quenched. A defect's structure is a minimum from a search about one site. It needn't be the lowest there, nor its charge the stable one. The cell has one defect for about 100 O, and a uniform background cancels any charge. Its O are matched to the perfect film's by the least movement, which also names any vacant site, and a distance from the defect is from the nearest of that site and its H. r²SCAN and LAK are meta-GGAs, and HSE06 is a screened hybrid. A quadrupole coupling, as NMR sees it, is C_Q = eQV_zz/h, where V_zz is the largest principal value in size of the electric field gradient at the nucleus, with the atoms at rest and no spin. η is that tensor's asymmetry, from 0 to 1, and near 1 the sign of C_Q means little. Phys. 116, 1328, 2018), the last good to 8%. The cores are frozen, so their polarisation is left out. The atoms described are any H, any hydroxyl's O, the nearest metal to any H on metal and, where electrons are trapped, the nearby metal or pair of metals whose spheres gain most s electrons in r²SCAN. Beside an H, those must also match the metals that hold the electrons in our DFT code. If that leaves no O or no metal, the most changed one is added, which is that within 4 Å whose 1s level the defect moves most, up or down. In, Ga and Zn count as bonded to O within 2.65, 2.35 and 2.5 Å, and to H within 2.45, 2.2 and 2.25, and H to O within 1.3. Against PySCF's r²SCAN with all electrons in 11 small molecules, the gradients at In, Ga and Zn were on average 10 to 12% too small with the usual potentials, and 2 to 4% with semicore ones, which free the next s and p shells. With either they were about 4% too small at O, and 3% too large at H. In four cells of amorphous InGaZnO₄, semicore potentials raised In's by 10%, Ga's by 9% and Zn's by 4%. No value here is corrected for that. In five defects' cells with the usual potentials, a cutoff of 600 eV or four k-points moved an element's in r²SCAN by under 1% on average. No larger cell was tried, and no second code has repeated a film. Against seven measured couplings of Zn, Ga and O in crystalline oxides and hydroxides, r²SCAN's median miss was 20%, which misses our bar of 15%, LAK's 20% and HSE06's 18%. r²SCAN's were 20 to 26% too small at three Ga, 43% at the one Zn, and up to 17% too large at three O. With semicore potentials, which we tried afterwards, its median miss was 18%. We found none at In or H, or in a film."], "members": [{"r²SCAN": 39.1, "LAK": 40.1, "HSE06": 40.0}, {"note": "Its form leaves a lasting rearrangement of the film.", "r²SCAN": 8.9, "LAK": 9.2, "HSE06": 9.0}, {"note": "Its form leaves a lasting rearrangement of the film.", "r²SCAN": 36.8, "LAK": 37.6, "HSE06": 38.1}, {"note": "Its form is shallow in r²SCAN, and may ionise in a larger cell. Its form leaves a lasting rearrangement of the film.", "r²SCAN": 14.4, "LAK": 14.8, "HSE06": 14.8}, {"member": "cell 5, site 81, Zn 38 (3 O)", "r²SCAN": 18.6, "LAK": 19.4, "HSE06": 19.6}, {"r²SCAN": 18.0, "LAK": 18.8, "HSE06": 18.5}, {"r²SCAN": 13.9, "LAK": 14.8}, {"r²SCAN": 14.6, "LAK": 14.7, "HSE06": 14.9}, {"member": "cell 8, site 79, Zn 68 (3 O)", "note": "Its form leaves a lasting rearrangement of the film.", "r²SCAN": 16.4, "LAK": 16.8, "HSE06": 17.2}]}]}